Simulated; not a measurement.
{"formula": "AgCd2GaSe4", "space_group": "I-42m", "property": "point defect", "of": {"defect": "Ag vacancy"}, "method": {"name": "DD-RSH-CAM supercell at one k-point, with the atoms held where r²SCAN+rVV10 left them after a search in PBEsol, and corrected for its size", "program": "VASP 6.6.1, with our DFT code for the band gap and the permittivities, and pydefect 0.10.1 for the correction", "known_error": "This sort of defect wasn't checked systematically, but donors' levels deeper than 0.1 eV were 0.4 eV from measured ones on average, and anion vacancies' 0.2 eV."}, "notes": ["Charges from +1 to −1 were calculated, in a supercell of 48 atoms whose images lie 11.2 Å apart. There, at one mean-value k-point, away from Γ, VASP relaxed eight defect structures with PBEsol, and then, with r²SCAN+rVV10, the best at each charge that the defect held. A relaxation stops, often at its first step in the second functional, once it is predicted to gain under 4 meV more in the first or 8 meV in the second, and that gain is counted. One that runs out of steps may have up to 50 meV left. The size correction (after Kumagai and Oba) uses a static permittivity of 10.1 to 10.2 by axis.", "The remaining notes are on the crystal's structure and ground state.", "r²SCAN+rVV10 puts Cu's and Ag's filled d levels too high, so such a compound's gap is typically 0.6 to 1.1 eV too narrow, and can close."], "caution": "Some of these results are doubtful; see the notes after them.", "structure": {"cell": {"a": 6.053, "c": 11.533}, "sites": [["Ag", "2a", 0, 0, 0], ["Cd", "4d", 0, 0.5, 0.25], ["Ga", "2b", 0, 0, 0.5], ["Se", "8i", 0.2334, 0.2334, 0.383]], "relaxed_in": "r²SCAN+rVV10", "starting_structure": "a calculated one from the Alexandria database"}, "values": {"host_band_gap_eV": 1.94, "stable_charges": [1, -1], "further_charges_may_be_stable": true, "transition_levels": [{"charges": "+1/-1", "above_valence_band_eV": 0.25, "below_conduction_band_eV": 1.69}]}, "ground_state": {"method": "r²SCAN+rVV10", "program": "our DFT code", "energy_above_hull_meV_per_atom": 2, "magnetic_order": "none"}, "notes_on_the_results": {"notes": ["VASP then ran DD-RSH-CAM on three of the defect's structures and on the perfect cell, with the atoms held. Those are the states that were stable in r²SCAN or might become so, and the hybrid hasn't tested any other charge. The valence-band top is the perfect cell's highest level, moved by r²SCAN's step from its k-point to the true top, and the gap of 1.9 eV is DD-RSH-CAM's by our DFT code. DD-RSH-CAM's share of exact exchange falls from 100% at short range to 14% at long range, which is the inverse of the crystal's electronic permittivity, and is half way between at 0.4 Å.", "As the Fermi level rises through the gap, the defect's charge goes from +1 to −1. (+1/−1) lies 0.25 eV above the valence-band top and 1.69 eV below the conduction-band bottom. It takes more than one electron at once (negative U), and there the charge 0 lies 0.19 eV higher by a hydrogen-like estimate.", "Counting from the valence-band top, the study from r²SCAN+rVV10's energies, in HSE06's gap of 1.4 eV, has (0/−1) shallow, about 0.065 eV from the valence-band top by a hydrogen-like model.", "At a charge of −1, its 4 nearest Se (at first 2.65 Å away) move about 0.15 Å inwards. At a charge of +1, its 4 nearest Se (at first 2.65 Å away) move by 0.2 to 0.6 Å inwards, and two Se have formed a bond of 2.41 Å.", "In DD-RSH-CAM some of the charge is in a band at a charge of 0, so that state is left out.", "A charge of 0 came out stable in r²SCAN, and here its energy is only an estimate, so the level that skips it may be false."]}, "run_times": {"this_property": ["Our DFT code, r²SCAN DFPT permittivity and Born charges with their ground state (8 atoms, 5×5×5 k-mesh, further k-points of its own for the field's response): 40 s on 16 vCPUs (AMD EPYC).", "Our DFT code, RPA@r²SCAN dielectric matrix at one q-point with its ground state (8 atoms, 4 k-points, 881 empty bands, 150 eV screening cutoff): 19 s on 16 vCPUs (AMD EPYC).", "Our DFT code, DD-RSH-CAM single point (8 atoms, 75 k-points): 60 s on 16 vCPUs (AMD EPYC).", "Our DFT code, DD-RSH-CAM's screened stand-in single point with band energies (8 atoms, 75 k-points, bands at 1 k-point): 71 s on 16 vCPUs (AMD EPYC).", "Our DFT code, r²SCAN single point, 2 runs (8 atoms): 9 s (75 k-points) and 14 s (200 k-points) on 4 vCPUs (AMD EPYC).", "Our DFT code, r²SCAN single point with band energies, 3 runs (8 atoms, 5×5×5 k-mesh): from 10 s (bands at 3 k-points) to 25 s (bands at 70 k-points) on 4 vCPUs (AMD EPYC), summing to 47 s.", "Our DFT code, HSE06 single point with band energies (8 atoms, 75 k-points, bands at 1 k-point): 47 s on 16 vCPUs (AMD EPYC).", "Our DFT code, r²SCAN DFPT Γ-point phonons, permittivity and Born charges with their ground state (8 atoms, 5×5×5 k-mesh, further k-points of its own for the field's response): 67 s on 16 vCPUs (AMD EPYC).", "pydefect, finite-size charge corrections, 9 runs: 2 to 3 s each on 4 vCPUs (AMD EPYC), summing to 22 s.", "Its runs, timed or not, include those on the perfect crystal, and the semilocal search for the defect's structures."]}}